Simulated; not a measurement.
{"subject": "Segregation of Zr in place of Al to the Σ5 (210)[001] symmetric tilt boundary of NiAl (CsCl type)", "series": ["Guests in place of Al at the Σ5 (210)[001] symmetric tilt boundary of NiAl (CsCl type), in which the guest changes", "Zr in place of Al at the grain boundaries of NiAl (CsCl type), in which the boundary changes"], "method": "Plane-wave PAW r²SCAN, at a cutoff of 480 eV, with no spin–orbit coupling, zero-point energy or entropy. The periodic cell has 176 sites and one guest for every 0.73 nm² of the boundary, 8.6 Å from its images. Its size is fixed, and its second boundary, whose atoms are held, is 14.4 Å away. The learned potential PET-MAD proposed forms at the boundary from 42 starts. r²SCAN relaxed 6 of those forms, mostly the likeliest to be lowest. The perfect crystal, in a cell of 128 sites, was searched likewise. Throughout, the perfect crystal included, the guest replaces one Al atom. It may prefer another sort of site, which isn't compared here. A guest beside a vacancy wasn't tried, and a large one may lie lower there. Relaxations ran to 0.015 eV/Å, looser than the program's default, on 5 k-points with a Gaussian smearing of 0.25 eV. Each energy is a single point on 27 k-points, at a smearing of 0.15 eV, with a search for lower electronic states, extrapolated to no smearing. In those the program solves a few k-points and interpolates to the rest, which isn't its default, and the search's trials take a coarser mesh. The other cells' meshes are about as dense. The other methods are such single points on r²SCAN's lowest structures, scaled to their own volume of NiAl: PBEsol (360 eV, lengths × 0.9993) and RPBE (360 eV, lengths × 1.0186). Neighbours are an element's atoms up to 1.25 times as far as its nearest. A segregation energy is a form's energy less that of the guest's lowest form in the perfect crystal, so a negative one means that the boundary binds it. Whether the guest would dissolve or precipitate isn't tested.", "known_errors": "In our tests on 6 cases in conducting compounds, twice the area moved the lowest segregation energy by 0.03 eV on average (3% of the mean size, and at most 0.05 eV), and the change in the work of separation by 0.02 eV on average (2% of the mean size, and at most 0.03 eV). Harder searches on other potentials found a form over 0.05 eV lower, in the bulk or at the boundary, in 1 of 20 random cases, and on the faces in 1 of 20. The wider cells were of NiAl, RuAl and TiN, the searches were in those, ZrN and TaN, and neither had a silicide or an antisite.", "lab_check": "Too few measurements could be compared to pass or fail our segregation energies in conducting compounds. Against the only one, a loosely measured free energy in NiAl, r²SCAN bound the guest too strongly, by 438% of the measured size.", "clean_boundary": {"method": "r²SCAN", "crystal": "CsCl type", "sigma": 5, "disorientation_deg": 36.87, "energy_J_m2": 1.189, "excess_volume_A": 0.34, "work_of_separation_J_m2": 3.28, "roomiest_hole_radius_A": 1.98, "roomiest_hole_radius_in_the_bulk_A": 1.6, "repeat_in_coincidence_cells": 1, "found_by": "A search of 932 trials on interatomic potentials, ranked by the learned PET-MAD, varied the grains' slide, the boundary's number of atoms and its repeat, at the crystal's composition. r²SCAN relaxed the lowest candidates, and this is the lowest of those that ended soundly, or the simplest that ties with it."}, "in_the_perfect_crystal": [{"form": "in place of Al", "r²SCAN": {"site_without_the_guest": {"neighbours": "8 Ni at a mean 2.48 Å and 6 Al at a mean 2.86 Å", "Voronoi_volume_A3": 11.7}, "guest_to_neighbours_A": {"Ni": [2.56, 2.56, 2.56, 2.56, 2.56, 2.56, 2.56, 2.56], "Al": [2.92, 2.92, 2.92, 2.92, 2.92, 2.92]}, "guest_Voronoi_volume_A3": 12.8, "largest_move_of_the_host_A": 0.08, "guest_Bader_charge_e": 1.47}}], "at_the_boundary": [{"form": "in place of Al, 0.8 Å from the plane", "such_places_per_nm2": 5.45, "r²SCAN": {"site_without_the_guest": {"neighbours": "6 Ni at a mean 2.48 Å and 8 Al at a mean 2.97 Å", "Voronoi_volume_A3": 13.6}, "guest_to_neighbours_A": {"Ni": [2.56, 2.56, 2.67, 2.67, 2.73, 2.73, 3.07], "Al": [2.93, 2.93, 2.94, 2.94, 2.97, 2.97, 3.0, 3.18]}, "guest_Voronoi_volume_A3": 15.0, "largest_move_of_the_host_A": 0.25, "guest_Bader_charge_e": 1.47, "segregation_energy_eV": -1.47}}, {"form": "in place of Al, 0.8 Å from the plane (the roomiest site)", "such_places_per_nm2": 5.45, "r²SCAN": {"site_without_the_guest": {"neighbours": "6 Ni at a mean 2.47 Å and 8 Al at a mean 3.08 Å", "Voronoi_volume_A3": 13.7}, "guest_off_that_site_A": 0.31, "guest_to_neighbours_A": {"Ni": [2.44, 2.56, 2.56, 2.58, 2.76, 2.76], "Al": [2.95, 2.95, 3.06, 3.07, 3.07, 3.13, 3.24, 3.24]}, "guest_Voronoi_volume_A3": 15.6, "largest_move_of_the_host_A": 0.32, "guest_Bader_charge_e": 1.52, "segregation_energy_eV": -1.08}}, {"form": "in place of Al, 1.9 Å from the plane", "such_places_per_nm2": 5.45, "r²SCAN": {"site_without_the_guest": {"neighbours": "7 Ni at a mean 2.51 Å and 7 Al at a mean 2.95 Å", "Voronoi_volume_A3": 13.3}, "guest_to_neighbours_A": {"Ni": [2.54, 2.54, 2.61, 2.61, 2.65, 2.69, 2.69], "Al": [2.92, 2.92, 2.93, 3.0, 3.0, 3.06, 3.1]}, "guest_Voronoi_volume_A3": 14.5, "largest_move_of_the_host_A": 0.13, "guest_Bader_charge_e": 1.45, "segregation_energy_eV": -0.88}}, {"form": "in place of Al, 2.1 Å from the plane", "such_places_per_nm2": 5.45, "r²SCAN": {"site_without_the_guest": {"neighbours": "8 Ni at a mean 2.46 Å and 7 Al at a mean 3.09 Å", "Voronoi_volume_A3": 11.9}, "guest_off_that_site_A": 0.31, "guest_to_neighbours_A": {"Ni": [2.5, 2.5, 2.5, 2.51, 2.64, 2.64, 2.71, 2.71], "Al": [2.95, 2.98, 2.98, 2.98, 3.12, 3.28, 3.28]}, "guest_Voronoi_volume_A3": 13.7, "largest_move_of_the_host_A": 0.31, "guest_Bader_charge_e": 1.56, "segregation_energy_eV": -0.53}}, {"form": "in place of Al, 3.4 Å from the plane (the tightest site)", "such_places_per_nm2": 5.45, "r²SCAN": {"site_without_the_guest": {"neighbours": "8 Ni at a mean 2.46 Å and 6 Al at a mean 2.87 Å", "Voronoi_volume_A3": 11.5}, "guest_to_neighbours_A": {"Ni": [2.46, 2.46, 2.57, 2.57, 2.57, 2.57, 2.58, 2.58], "Al": [2.9, 2.9, 2.91, 2.92, 2.92, 2.96]}, "guest_Voronoi_volume_A3": 12.7, "largest_move_of_the_host_A": 0.15, "guest_Bader_charge_e": 1.45, "segregation_energy_eV": -0.04}}, {"form": "in place of Al, 3.5 Å from the plane", "such_places_per_nm2": 5.45, "r²SCAN": {"site_without_the_guest": {"neighbours": "8 Ni at a mean 2.46 Å and 6 Al at a mean 2.88 Å", "Voronoi_volume_A3": 11.5}, "guest_to_neighbours_A": {"Ni": [2.52, 2.52, 2.54, 2.54, 2.57, 2.57, 2.57, 2.57], "Al": [2.9, 2.91, 2.93, 2.93, 2.95, 2.98]}, "guest_Voronoi_volume_A3": 12.7, "largest_move_of_the_host_A": 0.16, "guest_Bader_charge_e": 1.47, "segregation_energy_eV": 0.11}}], "lowest_form": {"segregation_energy_eV": {"r²SCAN": -1.47, "PBEsol": -1.29, "RPBE": -1.25}, "agreement": "The methods agree on the sign. In r²SCAN, PBEsol and RPBE the boundary binds the guest. They span 0.22 eV, or 15% of the largest."}, "cohesion": {"method": "The cell is parted at the weakest cut that was found for the clean boundary (others may be as weak) by 13 Å of vacuum, with a dipole correction, and relaxed. The change in the work of separation is the guest's energy on the faces less that in its lowest form at the boundary (Rice and Wang's measure), so a positive one strengthens it and a negative one embrittles it. This is ideal brittle parting, with no plasticity, and it matters only as far as the guest gathers there. r²SCAN relaxed 3 of the potential's forms on the faces.", "lab_check": "Too few measurements could be compared to pass or fail our changes to cohesion in conducting compounds. r²SCAN had the right sign for 0 of 2 guests that mechanical tests find to strengthen NiAl's boundaries, or for 2 of 2 with the guest left where the cut finds it. No other compound was checked.", "doubts": ["Some of these results are doubtful; see the notes after them."], "with_the_guest_in_its_lowest_form_on_or_just_under_either_face": {"form": "in place of Al, in the outermost plane of a face that ends in Al and Ni", "r²SCAN": {"site_without_the_guest": {"neighbours": "6 Ni at a mean 2.48 Å and 4 Al at a mean 2.88 Å"}, "guest_to_neighbours_A": {"Ni": [2.57, 2.57, 2.62, 2.62, 2.71, 2.71], "Al": [2.96, 2.96, 3.01, 3.13]}, "largest_move_of_the_host_A": 0.19, "guest_Bader_charge_e": 1.46, "change_in_work_function_eV": -0.23, "segregation_energy_eV": -1.08}, "change_in_work_of_separation_eV_per_guest": {"r²SCAN": 0.39, "PBEsol": 0.38, "RPBE": 0.45}, "at_this_coverage": {"r²SCAN": {"J_m2": 0.09, "percent_of_the_clean_work": 2.6}}, "agreement": "The methods agree on the sign. In r²SCAN, PBEsol and RPBE it raises the work of separation of the boundary. They span 0.07 eV, or 16% of the largest."}, "with_the_guest_left_where_that_cut_finds_it": "the same form", "notes_on_the_results": {"doubts": ["In r²SCAN, on the faces, the cell without the guest is magnetic, which may be an artefact."]}}, "structure": {"about": "The lowest form at the boundary, relaxed in r²SCAN, in Å, from the guest outwards. The boundary is normal to z.", "cell": [[5.728, 6.404, 0.0], [-5.728, 6.404, 0.0], [0.0, 0.0, 28.848]], "atoms": "Zr 0.00 0.00 0.00; Ni 1.65 1.96 0.15; Ni -1.65 1.96 0.16; Ni -1.46 -1.94 -1.11; Ni 1.46 -1.94 -1.11; Ni -1.45 0.64 -2.22; Ni 1.46 0.64 -2.22; Al -2.92 -0.10 -0.26; Al 2.92 -0.10 -0.26; Al 1.51 0.45 2.48; Al -1.51 0.45 2.48; Al -1.48 -2.25 1.26; Al 1.48 -2.25 1.26; Al 0.00 2.55 -1.57; Ni 0.00 2.30 2.02; Al 0.00 -1.24 -2.93; Ni 0.00 -1.40 3.06; Al 0.00 -3.83 -1.67; Al -2.90 2.56 -1.71; Al 2.90 2.56 -1.71; Al -2.86 -1.26 -2.96; Al 2.86 -1.26 -2.96; Ni 2.92 2.39 2.16; Ni -2.92 2.39 2.16; Al 0.00 1.29 -4.17; Ni 0.00 -4.03 2.12; Ni 2.89 -1.48 3.20; Ni -2.90 -1.48 3.20; Ni 0.00 1.04 4.46; Al 1.42 4.18 1.29; Al -1.42 4.18 1.29; Ni -1.39 -4.57 0.14; Ni 1.40 -4.57 0.14; Ni 1.45 4.46 -1.10; Ni -1.45 4.46 -1.10; Ni -4.32 0.61 -2.26; Ni 4.32 0.61 -2.26; Al 4.32 0.42 2.42; Al -4.32 0.42 2.42; Ni -1.42 -3.17 -3.60; Ni 1.42 -3.17 -3.60; Ni -1.42 3.22 -3.57; Ni 1.42 3.22 -3.57; Ni -1.43 -0.61 -4.85; Ni 1.43 -0.61 -4.85; Al 1.42 2.99 3.89; Al -1.42 2.99 3.89; Al -2.86 1.30 -4.20; Al 2.86 1.30 -4.20; Al 1.43 -0.84 5.09; Al -1.43 -0.84 5.09; Al -1.40 -3.36 3.92; Al 1.40 -3.36 3.92; Ni -2.89 1.04 4.46; Ni 2.90 1.04 4.46; Ni 0.00 4.91 3.17; Al 0.00 5.12 -2.94; Al 0.00 -2.53 -5.51; Al 0.00 6.29 -0.27; Ni 0.00 -2.73 5.82; Ni -4.30 -0.61 -4.84; Ni 4.30 -0.61 -4.84; Ni -1.42 1.94 -6.12; Ni 1.43 1.94 -6.12; Al 0.00 -5.10 -4.20; Al -2.87 -2.54 -5.50; Al 2.87 -2.54 -5.50; Al 0.00 3.86 -5.50; Al -4.31 -0.85 5.12; Al 4.31 -0.85 5.12; Al 0.00 0.01 -6.76; Al -1.43 1.72 6.39; Al 1.44 1.72 6.39; Ni 0.00 3.65 5.77; Ni 0.00 -5.36 4.46; Ni -2.86 -2.74 5.78; Ni 2.86 -2.74 5.78; Ni 0.00 -0.19 7.01; Al -2.86 0.01 -6.75; Al 2.87 0.01 -6.75; Ni -2.86 -0.18 7.00; Ni 2.87 -0.18 7.00; Ni -1.43 -4.46 -6.12; Ni 1.44 -4.46 -6.12; Ni -1.43 -1.92 -7.45; Ni 1.44 -1.92 -7.45; Al -1.42 -4.68 6.40; Al 1.43 -4.68 6.40; Al -1.44 -2.11 7.70; Al 1.44 -2.11 7.70; Al 0.00 2.58 -8.05; Ni 0.00 2.34 8.32; Ni -1.43 0.64 -8.66; Ni 1.43 0.64 -8.66; Ni -1.42 4.49 -7.44; Ni 1.43 4.49 -7.44; Al 0.00 -3.82 -8.05; Al -1.43 4.28 7.69; Al 1.43 4.28 7.69; Al -2.86 2.58 -8.05; Al 2.86 2.58 -8.05; Al -1.43 0.43 8.95; Al 1.44 0.43 8.95; Ni -2.86 2.35 8.33; Ni 2.87 2.35 8.33; Ni 0.00 -4.06 8.35; Al 0.00 -6.39 -6.76; Ni 0.00 6.22 7.02; Al 0.00 -1.25 -9.35; Ni -4.29 0.65 -8.66; Ni 4.30 0.65 -8.66; Ni 0.00 -1.51 9.61; Al -2.86 -1.25 -9.35; Al 2.87 -1.25 -9.35; Al -4.29 0.43 8.95; Al 4.29 0.43 8.95; Ni -2.86 -1.51 9.61; Ni 2.87 -1.51 9.61; Ni -1.43 -3.13 -9.99; Ni 1.44 -3.13 -9.99; Al 0.00 1.29 -10.53; Ni -1.43 3.28 -10.00; Ni 1.43 3.28 -10.00; Al 0.00 5.15 -9.35; Al -1.43 3.00 10.25; Al 1.43 2.99 10.25; Ni 0.00 4.90 9.60; Al -1.43 -3.41 10.26; Al 1.44 -3.41 10.26; Ni 0.00 1.08 10.89; Al -2.86 1.30 -10.53; Al 2.87 1.30 -10.53; Ni -2.86 1.08 10.89; Ni 2.87 1.08 10.89; Ni -1.43 -0.63 -11.28; Ni 1.44 -0.63 -11.28; Al -1.43 -0.85 11.48; Al 1.44 -0.85 11.48; Al 0.00 -5.11 -10.53; Ni -4.29 -0.63 -11.28; Ni 4.30 -0.63 -11.28; Ni 0.00 -5.32 10.88; Al 0.00 -2.52 -12.03; Al -4.29 -0.85 11.48; Al 4.30 -0.85 11.48; Ni 0.00 -2.73 12.19; Ni -1.43 1.94 -12.31; Ni 1.44 1.94 -12.31; Al -2.86 -2.52 -12.03; Al 2.87 -2.52 -12.03; Al 0.00 3.89 -12.03; Ni 0.00 3.67 12.19; Ni -2.86 -2.73 12.20; Ni 2.87 -2.73 12.20; Al -1.43 1.73 12.82; Al 1.43 1.73 12.82; Al 0.00 0.16 -13.17; Ni -1.43 -4.46 -12.31; Ni 1.44 -4.46 -12.31; Ni 0.00 -0.20 13.32; Al -2.86 0.16 -13.17; Al 2.87 0.16 -13.17; Ni -2.86 -0.19 13.32; Ni 2.87 -0.20 13.32; Al -1.43 -4.68 12.82; Al 1.44 -4.68 12.82; Al -1.43 -2.01 14.18; Al 1.44 -2.01 14.18; Ni 0.00 2.48 -14.26; Al 0.00 -6.25 -13.17; Ni 0.00 6.21 13.32; Ni -2.86 2.48 -14.26; Ni 2.87 2.48 -14.26; Ni 0.00 -3.92 -14.26; Al -1.43 4.39 14.18; Al 1.44 4.39 14.18"}, "run_times": ["relaxations with the learned potential PET-MAD, which propose the guest's sites, 3 runs (128 to 176 atoms): 38 to 238 s each on 16 vCPUs (AMD EPYC, Intel Xeon).", "r²SCAN relaxation, 10 runs (128 to 176 atoms): 86 to 254 s each on 8 vCPUs (AMD EPYC).", "r²SCAN single point, with a search for lower electronic states, in the DFT code, 4 runs (128 to 176 atoms): 30 to 138 s each on one H200.", "r²SCAN single point, with a search for lower electronic states, in the DFT code, 8 runs (128 to 176 atoms): 217 to 771 s each on 16 vCPUs (AMD EPYC).", "PBEsol stresses of the perfect crystal, for its lattice, in the DFT code (2 atoms): 5 s on 16 vCPUs (AMD EPYC).", "PBEsol single point, with a search for lower electronic states, in the DFT code, 2 runs (128 atoms): 56 to 64 s each on 16 vCPUs (AMD EPYC).", "RPBE stresses of the perfect crystal, for its lattice, in the DFT code (2 atoms): 7 s on 16 vCPUs (AMD EPYC).", "RPBE single point, with a search for lower electronic states, in the DFT code, 2 runs (128 atoms): 63 to 88 s each on 16 vCPUs (AMD EPYC).", "PBEsol single point, with a search for lower electronic states, in the DFT code, 2 runs (176 atoms): 21 to 26 s each on one H200.", "RPBE single point, with a search for lower electronic states, in the DFT code, 4 runs (176 atoms): 21 to 34 s each on one H200.", "r²SCAN relaxation, 3 runs (176 atoms): 12 to 16 s each on one H100.", "r²SCAN relaxation, 2 runs (176 atoms): 13 s each on one H200.", "PBEsol single point, with a search for lower electronic states, in the DFT code, 2 runs (176 atoms): 35 to 36 s each on one H100."]}